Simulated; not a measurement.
{"material": "amorphous B₆₀N₄₀ at 2.518 g/cm³", "nominal_atomic_percent": {"B": 60.0, "N": 40.0}, "how_its_cells_were_made": "Learned potentials (NEPs) cooled 6 melts of about 100 atoms (starting temperature 3900 to 4500 K) at 8.6 to 35 K/ps, at the stated density. Of several coolings of each, the amorphous one of lowest energy was annealed by the learned potential PET-MAD. The amorphous ones were 5 from NEP89. VASP, in r²SCAN+rVV10 without spin, then relaxed each glass's atoms at 0 K. Springs hindered gas molecules from forming while it was hot. The density is an input. So fast a quench leaves far more dangling bonds than a real film has, and the composition may really crystallise or unmix.", "remarks": ["Some of these results are doubtful; see the notes after them."], "cells": 5, "density": {"method": "It's an input.", "g_per_cm3": 2.52}, "pressure": {"method": "The static pressure at that density, in r²SCAN+rVV10 by our DFT code.", "known_error": "It was within 1.5 GPa of VASP's in 19 films. It depends on the quench, and isn't a prediction of a deposited film's stress.", "gpa": 2.2}, "thermal_conductivity": {"method": "Calculated by the harmonic theory of Allen and Feldman, in r²SCAN+rVV10 without spin, by our plane-wave PAW DFT code. That relaxed each cell's atoms again at its volume, to 0.003 eV/Å, and found its force constants by perturbation theory, at 500 eV and the k-point (¼, ¼, ¼). They were interpolated to 4×4×4 wavevectors, with the long-ranged forces of the Born charges. Those forces are left out in cell 1, and the levels there are smeared by 0.05 eV. A mode's diffusivity sums its couplings to the others by the heat flux, and we gave that sum's delta function a Gaussian's standard deviation of 2.3 to 2.4 meV, which is four spacings of the lower half of the modes. The modes have Bose–Einstein statistics, and the structure is frozen at every temperature. Anharmonicity, the long free paths of sound waves, any electrons' heat and a film's interfaces are left out.", "known_error": "It failed its check, and can read far too low. For 17 films of silicon nitride, silicon and carbon at room temperature, it gave a median 0.7 of the measured value, and 0.4 to 1.0 for eight in ten. It told them apart no better than one constant does. Hydrogenated silicon came out at a third of the measured value, and a bulk diamond-like carbon at under a tenth. Three carbon films read 0.8 to 1.5 at room temperature, and 0.4 to 0.9 at 100 K.", "numerical_tests": "In tests on ten networks' cells, more k-points moved the value at 300 K by 1% or less, and the Born charges' forces by up to 3%. Twice the atoms raised silicon's by 11%. VASP's force constants, with our own sum, agreed within about 1% in one cell.", "cautions": ["Some of these results are doubtful; see the notes after them."], "at_300_k_w_per_m_k": 1.73, "its_standard_error_over_the_cells": 0.03, "by_cell_at_300_k_w_per_m_k": {"1": 1.85, "2": 1.67, "3": 1.75, "4": 1.69, "5": 1.69}, "thermal_diffusivity_at_300_k_mm2_per_s": 0.776, "by_temperature_w_per_m_k": {"100 K": 0.452, "150 K": 0.814, "200 K": 1.16, "250 K": 1.47, "300 K": 1.73, "400 K": 2.11, "500 K": 2.36, "600 K": 2.53}, "notes_on_the_results": {"cautions": ["In every cell, halving or doubling the Gaussian changes the value at 100 K by 17 to 28%.", "Cell 1: Its response to a field was very uneven, or off by over 10% by the program's estimate, so it was run again without the field."]}}, "minimum_thermal_conductivity": {"method": "Cahill and Pohl's formula, for comparison, with the speeds of sound from Voigt's averages of VASP's r²SCAN+rVV10 elastic constants. For those a learned potential proposed how the ions follow a strain.", "known_error": "For 17 films, the value at 300 K was a median 0.75 of the measured one, and 0.55 to 1.5 for eight in ten. It told them apart no better than one constant does.", "longitudinal_and_transverse_speeds_km_per_s": [12.0, 6.97], "at_300_k_w_per_m_k": 1.8, "at_high_temperature_w_per_m_k": 3.6}, "thermodynamics": {"method": "Our harmonic sums over the same r²SCAN+rVV10 modes of our DFT code, at constant volume.", "known_error": "They weren't checked against measurements. They leave out anharmonicity, expansion, the glass transition and the configurational entropy.", "heat_capacity_j_per_g_k": {"100 K": 0.147, "150 K": 0.322, "200 K": 0.517, "250 K": 0.709, "300 K": 0.885, "400 K": 1.18, "500 K": 1.39, "600 K": 1.54}, "vibrational_entropy_at_300_k_j_per_k_and_mole_of_atoms": 6.67, "zero_point_energy_mev_per_atom": 142.0}, "vibrations": {"method": "Our sums over the same harmonic r²SCAN+rVV10 modes and Allen–Feldman diffusivities of our DFT code, with the cells pooled. A participation ratio is 1 where all atoms share a mode's energy equally.", "known_error": "They weren't checked against measurements. In four cells of various glasses, VASP's wavenumbers agreed within about 5 cm⁻¹ (root mean square). So small a cell describes the lowest band poorly, and overstates a localised mode's participation ratio.", "columns": ["per cent of the modes", "their mean diffusivity in mm²/s", "per cent of the conductivity at 300 K", "their mean participation ratio at Γ", "per cent of the infrared intensity at Γ, by the Born charges of cells 2, 3, 4 and 5"], "by_wavenumber_per_cm": {"0 to 100": [0.4, 4.656, 5.1, 0.24, 0.1], "100 to 200": [3.4, 1.382, 13.3, 0.38, 0.4], "200 to 300": [6.2, 0.975, 16.1, 0.42, 0.6], "300 to 400": [7.7, 0.809, 14.9, 0.45, 1.1], "400 to 500": [9.0, 0.744, 13.8, 0.48, 1.6], "500 to 600": [11.0, 0.69, 13.1, 0.5, 2.1], "600 to 700": [11.1, 0.641, 10.1, 0.49, 3.7], "700 to 800": [8.7, 0.62, 6.1, 0.48, 3.8], "800 to 900": [7.1, 0.538, 3.4, 0.36, 5.6], "900 to 1000": [6.9, 0.403, 1.9, 0.33, 8.1], "1000 to 1100": [6.9, 0.272, 0.9, 0.31, 10.2], "1100 to 1200": [6.8, 0.218, 0.6, 0.27, 13.8], "1200 to 1300": [6.3, 0.206, 0.3, 0.23, 17.6], "1300 to 1400": [5.2, 0.215, 0.2, 0.2, 19.5], "1400 to 1500": [3.0, 0.216, 0.1, 0.15, 9.5], "1500 to 1600": [0.4, 0.156, 0.0, 0.07, 2.2]}}, "dielectric_response": {"method": "Perturbation theory in r²SCAN+rVV10 by our DFT code, on a shifted 2×2×2 mesh, with the ions' part from the harmonic modes at Γ. One soft mode can dominate that part in a cell, so these are medians over cells 2, 3, 4 and 5.", "known_error": "These weren't checked against measurements, and defect levels in a quenched cell's gap can inflate them. In 16 cells the electronic constant was a median 7% above that of a method in VASP, and the static one 11%.", "electronic_dielectric_constant": 6.29, "static_dielectric_constant": 9.84, "mean_born_charges_e": {"B": 1.52, "N": -2.28}}, "notes_on_the_results": {"remarks": ["1 of the 6 melts ended with crystallites or stacked layers, and is left out."]}, "run_times": ["r²SCAN+rVV10 relaxation, perturbation theory with a field and Allen–Feldman sums in our DFT code, 5 runs (100 atoms): 382 to 437 s each on 16 vCPUs (AMD EPYC).", "r²SCAN+rVV10 relaxation, perturbation theory and Allen–Feldman sums in our DFT code (100 atoms): 270 s on 16 vCPUs (AMD EPYC)."]}